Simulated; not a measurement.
{"formula": "ZnCN2", "space_group": "I-42d", "property": "point defect", "of": {"defect": "N on Zn's site"}, "method": {"name": "HSE06 supercell at one k-point, with the atoms relaxed from where r²SCAN left them after a search in PBEsol, and corrected for its size, with r²SCAN's changes of energy in a larger supercell of 160 atoms", "program": "VASP 6.6.1, with our DFT code for the band gap and the permittivities, and pydefect 0.10.1 for the correction", "known_error": "This sort of defect wasn't checked systematically, but donors' levels deeper than 0.1 eV were 0.3 eV from measured ones on average, and anion vacancies' 0.5 eV; it binds localised holes less deeply than our study in r²SCAN, by up to 2 eV in the widest gaps; those tests had no larger supercell and no relaxation in the hybrid."}, "notes": ["Charges from +3 to −1 were calculated, in a supercell of 64 atoms whose images lie 10.3 Å apart. There, at one mean-value k-point, away from Γ, VASP relaxed 19 defect structures with PBEsol, and then, with r²SCAN, the best at each charge that the defect held. A relaxation stops, often at its first step in the second functional, once it is predicted to gain under 4 meV more in the first or 8 meV in the second, and that gain is counted. One that runs out of steps may have up to 50 meV left. The size correction (after Kumagai and Oba) uses a static permittivity of 5.7 to 8.7 by axis.", "The remaining notes are on the crystal's structure and ground state.", "The gap in r²SCAN is typically 20 to 30% too narrow, by our tests."], "caution": "Some of these results are doubtful; see the notes after them.", "structure": {"cell": {"a": 8.786, "c": 5.411}, "sites": [["Zn", "8d", 0.0464, 0.25, 0.125], ["C", "8d", 0.5685, 0.25, 0.125], ["N", "16e", 0.0723, 0.6912, 0.4202]], "relaxed_in": "r²SCAN", "starting_structure": "a measured one from the Crystallography Open Database"}, "values": {"stable_charges": null, "transition_levels": null}, "ground_state": {"method": "r²SCAN", "program": "our DFT code", "energy_above_hull_meV_per_atom": 0, "magnetic_order": "none"}, "notes_on_the_results": {"notes": ["VASP then relaxed the perfect cell and six of the defect's structures in HSE06, on the same lattice. The perfect cell's atoms moved by up to 0.01 Å, which gained 0.06 eV, and the defect's structures were given the same moves beforehand. The valence-band top is the perfect cell's highest level, moved by r²SCAN's step from its k-point to the true top. The gap of 4.92 eV is HSE06's by our DFT code on r²SCAN's structure, plus the 0.02 eV by which relaxing widened it at the cell's k-point.", "With r²SCAN, VASP also relaxed the states that are stable or nearly so in a larger supercell, of 160 atoms whose images lie 13.6 Å apart, and corrected them likewise. That changed their energies by −0.01 eV at +2, +0.05 eV at +1, −0.01 eV at 0 and +0.06 eV at −1. HSE06 wasn't run in that cell, and its energies at those charges are given the same changes.", "Its levels in HSE06 aren't settled, since not every run finished soundly.", "Counting from the valence-band top, the study from r²SCAN's energies, in HSE06's gap of 4.90 eV on r²SCAN's structure, has (+1/0) unsettled at 0.54 eV; (0/−1) at 1.63 eV. That study's energy at a charge of 0 isn't plain r²SCAN's, whose self-interaction tends to spread a carrier. The trapped hole's energy is taken from its orbital, as calculated in the same structure without that carrier.", "These further numbers aren't settled. By HSE06's own states, at +3, +2, +1, 0 and −1, the metastable (0/−1) lies 1.07 eV above the valence-band top, and (+1/−1) lies 1.19 eV above the valence-band top.", "The remaining notes are on the crystal's structure and ground state.", "Learned potentials relaxed some other structures of this formula and put them higher, and DFT didn't calculate them, so one may still be lower."]}, "run_times": {"this_property": ["Our DFT code, r²SCAN single point (16 atoms, 45 k-points): 4 s on 4 vCPUs (AMD EPYC).", "Our DFT code, HSE06 single point with band energies (16 atoms, 45 k-points, bands at 4 k-points): 52 s on 16 vCPUs (AMD EPYC).", "Our DFT code, r²SCAN single point with band energies (16 atoms, 6×6×6 k-mesh, bands at 4 k-points): 13 s on 4 vCPUs (AMD EPYC).", "Our DFT code, r²SCAN DFPT Γ-point phonons, permittivity and Born charges with their ground state (16 atoms, 45 k-points, further k-points of its own for the field's response): 22 s on 16 vCPUs (AMD EPYC).", "pydefect, finite-size charge corrections, 36 runs: 2 to 3 s each on 4 vCPUs, summing to 82 s.", "Its runs, timed or not, include those on the perfect crystal, and the semilocal search for the defect's structures."]}}